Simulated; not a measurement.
{"formula": "AgMoF6", "space_group": "P-1", "property": "phonon spectrum", "method": {"name": "harmonic phonons by finite displacements in r²SCAN+U", "program": "Our DFT code for the forces and phonopy 4.13 for the interpolation, with our own scripts for the force constants and sums", "known_error": "In our tests of r²SCAN, 11 of 136 crystals with a measured structure had an imaginary mode, and in 7 crystals whose lowest mode was at 20i to 73i cm⁻¹, VASP's lay within 9 cm⁻¹ of it."}, "notes": ["The force constants are from frozen waves at 8 distinct wavevectors, on a superlattice that is at least 10 Å across. 6 further waves were calculated apart, and the interpolation doesn't use them.", "The LO–TO splitting is from Born charges and ε∞ found by perturbation theory in our DFT code with PBEsol+U, on the crystal as relaxed in PBEsol+U, with a U of 4.38 eV on Mo, so the longitudinal modes and the highest frequency are less sure than the rest.", "The optical frequencies at Γ are without the shift of the longitudinal modes.", "A negative frequency is an imaginary one.", "Wavevectors q are in the reciprocal axes of the conventional cell.", "The remaining notes are on the crystal's structure and ground state.", "The gap in r²SCAN+U may be too narrow, but a U on Mo or W can also open a gap in a crystal that is really a metal.", "r²SCAN+U can choose the wrong magnetic order, or give one to a crystal that really has none.", "A U can give moments to a compound with one d electron that really has none, as it does the metal SrVO₃, and VO₂, whose ions really pair."], "caution": "Some of these results are doubtful; see the notes after them.", "values": {"has_imaginary_modes": null, "highest_frequency_cm-1": 708, "optical_frequencies_at_gamma_cm-1": [66, 69, 74, 74, 96, 132, 132, 148, 164, 198, 236, 246, 260, 264, 274, 335, 542, 571, 583, 624, 653], "highest_longitudinal_frequency_at_gamma_cm-1": 708, "frequencies_at_zone_boundary_cm-1": {"q = (0, 1/2, 1/2)": [10, 39, 47, 53, 58, 72, 89, 105, 134, 142, 156, 176, 192, 238, 242, 266, 273, 280, 357, 559, 573, 608, 652, 663], "q = (1/2, 1/2, 1/2)": [14, 24, 32, 55, 68, 73, 96, 97, 108, 142, 161, 167, 185, 244, 245, 268, 281, 282, 446, 552, 585, 623, 631, 649], "q = (1/2, 0, 1/2)": [16, 23, 32, 57, 71, 80, 90, 94, 109, 147, 157, 189, 192, 235, 246, 249, 266, 282, 368, 573, 592, 621, 623, 648], "q = (0, 1/2, 0)": [18, 20, 23, 55, 76, 80, 85, 102, 102, 141, 163, 165, 190, 242, 246, 266, 283, 284, 392, 560, 584, 599, 648, 652], "q = (1/2, 1/2, 0)": [20, 36, 44, 48, 61, 79, 88, 95, 122, 136, 158, 174, 183, 243, 247, 262, 270, 279, 369, 555, 570, 606, 652, 665], "q = (1/2, 0, 0)": [22, 36, 46, 55, 58, 74, 95, 101, 133, 135, 147, 178, 195, 242, 245, 262, 269, 276, 396, 554, 574, 596, 651, 668], "q = (0, 0, 1/2)": [31, 42, 43, 46, 54, 71, 89, 96, 125, 141, 154, 183, 197, 247, 254, 255, 264, 272, 333, 550, 568, 580, 652, 705]}, "dispersion_cm-1": {"(ζ, 0, 0)": {"ζ = 0": [0, 0, 0, 68, 69, 74, 87, 98, 132, 132, 149, 164, 206, 236, 246, 264, 268, 278, 335, 542, 582, 603, 653, 682], "ζ = 1/8*": [8, 18, 20, 58, 68, 77, 88, 102, 130, 132, 148, 167, 205, 237, 246, 260, 273, 277, 343, 542, 582, 602, 652, 680], "ζ = 1/4*": [17, 32, 38, 48, 64, 73, 91, 106, 129, 132, 148, 172, 201, 240, 246, 259, 274, 277, 364, 545, 581, 600, 651, 676], "ζ = 3/8*": [22, 37, 42, 53, 60, 71, 94, 103, 132, 134, 147, 176, 197, 243, 244, 260, 271, 277, 386, 550, 577, 598, 651, 671], "ζ = 1/2": [22, 36, 46, 55, 58, 74, 95, 101, 133, 135, 147, 178, 195, 242, 245, 262, 269, 276, 396, 554, 574, 596, 651, 668]}, "(0, ζ, 0)": {"ζ = 0": [0, 0, 0, 69, 74, 74, 83, 96, 132, 132, 148, 164, 200, 242, 246, 264, 266, 280, 335, 542, 573, 594, 653, 697], "ζ = 1/8*": [-14, 12, 26, 64, 66, 77, 90, 97, 131, 135, 145, 165, 195, 242, 250, 263, 269, 282, 339, 543, 575, 595, 653, 691], "ζ = 1/4": [13, 16, 46, 58, 60, 80, 92, 98, 124, 139, 147, 166, 189, 243, 249, 262, 276, 285, 358, 548, 579, 595, 651, 677], "ζ = 3/8*": [10, 22, 33, 56, 66, 83, 89, 100, 110, 140, 157, 166, 189, 243, 246, 265, 280, 286, 381, 556, 583, 599, 650, 660], "ζ = 1/2": [18, 20, 23, 55, 76, 80, 85, 102, 102, 141, 163, 165, 190, 242, 246, 266, 283, 284, 392, 560, 584, 599, 648, 652]}, "(0, 0, ζ)": {"ζ = 0": [0, 0, 0, 69, 69, 74, 76, 100, 132, 137, 149, 164, 205, 246, 248, 261, 264, 274, 335, 542, 574, 585, 653, 705], "ζ = 1/8*": [11, 13, 16, 62, 65, 78, 81, 97, 132, 139, 149, 168, 204, 246, 248, 260, 266, 273, 335, 543, 574, 584, 652, 705], "ζ = 1/4*": [21, 25, 32, 53, 58, 82, 87, 90, 129, 144, 147, 174, 202, 247, 250, 258, 268, 270, 334, 545, 572, 582, 652, 705], "ζ = 3/8*": [29, 34, 45, 47, 51, 77, 88, 93, 126, 143, 152, 181, 199, 247, 252, 256, 266, 271, 333, 548, 569, 580, 652, 705], "ζ = 1/2": [31, 42, 43, 46, 54, 71, 89, 96, 125, 141, 154, 183, 197, 247, 254, 255, 264, 272, 333, 550, 568, 580, 652, 705]}}, "density_of_states": {"bin_width_cm-1": 40, "percent_of_modes": [11, 13, 10, 10, 9, 2, 16, 3, 1, 2, 1, 0, 0, 4, 5, 4, 7, 0], "percent_imaginary": 0.8}, "mean_frequency_cm-1": null, "zero_point_energy_meV_per_atom": null, "vibrational_entropy_J_per_K_mol_atoms": null, "isochoric_heat_capacity_J_per_K_mol_atoms": null}, "structure": {"cell": {"a": 5.108, "b": 5.257, "c": 6.091, "alpha": 116.05, "beta": 90.23, "gamma": 118.69}, "sites": [["Ag", "1a", 0, 0, 0], ["Mo", "1f", 0.5, 0, 0.5], ["F", "2i", 0.122, 0.8403, 0.2884], ["F", "2i", 0.287, 0.8503, 0.7178], ["F", "2i", 0.4366, 0.5746, 0.2909]], "relaxed_in": "r²SCAN+U (U = 2.7 eV on Mo)", "starting_structure": "a guess, made by putting other elements into another crystal's structure, and relaxing or resizing it with learned potentials"}, "ground_state": {"method": "r²SCAN+U", "program": "our DFT code", "energy_above_hull_meV_per_atom": 0, "magnetic_order": "ferromagnetic", "kind_of_order_is_decided_in_this_method": false}, "notes_on_the_results": {"notes": ["It isn't settled whether any mode is imaginary. Although no mode is imaginary at the wavevectors that were calculated, the interpolation makes 0.8% of the modes between them imaginary, down to 27i cm⁻¹. Calculated directly at q = (1/4, 0, −1/4), where it gave 24i, the lowest mode is 15 cm⁻¹. At its other dips, calculated directly, the lowest mode is 16 cm⁻¹ at q = (1/4, −1/2, 1/4), 13 cm⁻¹ at q = (0, 1/4, 0), 19 cm⁻¹ at q = (2/5, −1/5, 0), 16 cm⁻¹ at q = (−1/5, 1/5, 1/5), 21 cm⁻¹ at q = (3/8, 1/4, −1/2) and 13 cm⁻¹ at q = (1/8, −1/4, 1/4).", "The zone's boundary is listed only where a wave doubles the cell. The softest mode there has 54% of its kinetic energy on F and 46% on Ag. F moves furthest.", "The sums over the modes don't count as values, since they need every mode to be real, which is in doubt. With every imaginary mode, which is 0.8% of all, taken as a real one of the same size, the sums over the zone give a mean frequency of 249 cm⁻¹, a zero-point energy of 46.3 meV per atom, and at 298 K an entropy of 33.3 and a heat capacity of 21.2 J/(K·mol of atoms). The lowest gap in the spectrum runs from 212 to 235 cm⁻¹.", "The forces are those of its calculated ferromagnetic order at 0 K.", "The dispersion's lines are in the reciprocal axes of the conventional cell, and run from Γ up to the wave that doubles the primitive cell. A point with * is interpolated, which is least sure for the lowest branches, and can make a real mode imaginary. At ζ = 0 the longitudinal modes have their shift for that direction. Here the interpolation may well make the lowest modes too soft.", "The remaining notes are on the crystal's structure and ground state.", "The magnetic order is undecided, since the lowest states are too close to rank with confidence.", "The gap depends on the order: in r²SCAN+U and on the same k-points, another state, with opposed spins and no net moment, has a gap that is 0.24 eV wider."]}, "run_times": {"this_property": ["Our DFT code, r²SCAN+U single point, 215 runs (spin-polarised): from 11 s (8 atoms, 6×6×6 k-mesh) to 6.2 min (64 atoms, 32 k-points) on 16 vCPUs, summing to 3.9 h.", "Our DFT code, PBEsol+U single point, 4 runs (8 atoms, spin-polarised): from 7 s (48 k-points, light settings) to 14 s (100 k-points) on 4 vCPUs (AMD EPYC), summing to 41 s.", "Our DFT code, PBEsol+U search for the lowest filling of the orbitals, 2 runs (8 atoms, 3×3×3 k-mesh, spin-polarised, light settings): 7 to 40 s each on 4 vCPUs (AMD EPYC).", "Our DFT code, PBEsol+U relaxation, 3 runs (8 atoms, spin-polarised): from 20 s (294 k-points, 2 steps) to 23 s (80 k-points, 11 steps) on 16 vCPUs (AMD EPYC), summing to 65 s.", "Our DFT code, PBEsol+U single point with band energies, 3 runs (8 atoms, 294 k-points, spin-polarised): from 11 s (bands at 29 k-points) to 15 s (bands at 261 k-points) on 16 vCPUs (AMD EPYC), summing to 37 s.", "Our DFT code, PBEsol+U DFPT permittivity and Born charges with their ground state (8 atoms, 180 k-points, further k-points of its own for the field's response, spin-polarised): 48 s on 16 vCPUs (AMD EPYC).", "phonopy, phonon spectrum and thermal properties from given force constants (8 atoms): 4 s on 4 vCPUs (AMD EPYC).", "phonopy, phonon density of states from given force constants (8 atoms): 2 s on 4 vCPUs (Intel Xeon).", "phonopy, phonon dispersion from given force constants (8 atoms): 1 s on 4 vCPUs (Intel Xeon).", "Together these used 63 vCPU-hours."]}}